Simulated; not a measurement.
{"formula": "KAc5Se8", "space_group": "I-4", "property": "electric field gradients and quadrupole couplings", "method": {"name": "r²SCAN+rVV10", "program": "dft", "known_error": "In our tests on 74 crystals, 83 quadrupole couplings of various elements lay typically 10% from the measured ones, and within 25% four times in five, though small ones can be far off."}, "notes": ["The gradients are for atoms at rest. Vzz is the tensor's principal value of largest size. A coupling is the size of eQVzz/h, for the isotope's tabulated quadrupole moment Q (Stone, IAEA, INDC(NDS)-0833, 2021). A site's number counts its element's sites in the structure's order.", "We haven't compared a gradient at Ac1 and Ac2 with measurement, so the known error doesn't cover it.", "The values leave out spin–orbit coupling.", "The remaining notes are on the crystal's structure and ground state.", "The gap in r²SCAN+rVV10 is typically 20 to 30% too narrow, by our tests.", "With spin–orbit coupling a gap in r²SCAN+rVV10 is usually too narrow, so it needn't be nearer the real one than the gap without."], "caution": "Some of these results are doubtful; see the notes after them.", "values": {"sites": {"K": {"Vzz_1e21_V_per_m2": 0.87, "asymmetry": 0.0, "Vzz_axis": "along c", "isotope": "39K", "quadrupole_coupling_size_MHz": 1.27, "highest_NQR_line_MHz": 0.634}, "Ac1": {"Vzz_1e21_V_per_m2": 3.89, "asymmetry": 0.0}, "Ac2": {"Vzz_1e21_V_per_m2": 11.8, "asymmetry": 0.56}, "Se1": {"Vzz_1e21_V_per_m2": -4.82, "asymmetry": 0.27}, "Se2": {"Vzz_1e21_V_per_m2": 4.2, "asymmetry": 0.85}}}, "structure": {"cell": {"a": 9.402, "c": 9.345}, "sites": [["K", "2a", 0, 0, 0], ["Ac", "2c", 0, 0.5, 0.25], ["Ac", "8g", 0.1306, 0.2521, 0.6289], ["Se", "8g", 0.0754, 0.1788, 0.3085], ["Se", "8g", 0.0774, 0.3316, 0.9511]], "relaxed_in": "r²SCAN+rVV10", "starting_structure": "a calculated one from the Alexandria database"}, "ground_state": {"method": "r²SCAN+rVV10", "program": "dft", "energy_above_hull_meV_per_atom": 0, "magnetic_order": "none"}, "notes_on_the_results": {"notes": ["Where the asymmetry is near 1, Vzz's sign and axis say little."]}, "run_times": {"this_property": ["r²SCAN+rVV10 single point with electric field gradients (14 atoms, 96 k-points): 1.7 min on 4 vCPUs (Intel Xeon)."]}}